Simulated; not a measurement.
{"formula": "Rb2Li2HfO4", "space_group": "C2/m", "property": "spin–orbit splittings at the band edges", "method": {"name": "r²SCAN with spin–orbit coupling", "program": "dft", "known_error": "In our tests on 11 semiconductors with no atom heavier than tellurium, r²SCAN's split-off energies were typically 5% under the measured ones (in Carrier and Wei, arXiv:cond-mat/0403409), while its gaps are usually too narrow, and its spin splittings have had only one test against measurement (Sakano et al., arXiv:1205.3005)."}, "notes": ["The bands, and so the gap, were made self-consistent with spin–orbit coupling, with no atom moved.", "The crystal has an inversion, which with time reversal keeps every level twofold, so no band's spins are split.", "Coordinates of k are in the reciprocal axes of the conventional cell.", "The remaining notes are on the crystal's structure and ground state.", "The gap in r²SCAN is typically 20 to 30% too narrow, by our tests."], "values": {"r²SCAN_gap_without_the_coupling_eV": 4.35, "r²SCAN_gap_with_the_coupling_eV": 4.35, "valence_top_at": "zone-boundary point k = (1, 0, −0.5)", "conduction_bottom_at": "zone-boundary point k = (1, 0, 0)", "valence_spin_splitting_meV": 0, "valence_spin_splitting_coefficient_α_eV_Å": 0, "conduction_spin_splitting_meV": 0, "conduction_spin_splitting_coefficient_α_eV_Å": 0}, "structure": {"cell": {"a": 12.175, "b": 3.311, "c": 6.484, "beta": 109.31}, "sites": [["Rb", "4i", 0.1418, 0, 0.5657], ["Li", "4i", 0.3187, 0, 0.0172], ["Hf", "2a", 0, 0, 0], ["O", "4i", 0.1819, 0, 0.1247], ["O", "4i", 0.4834, 0, 0.1998]], "relaxed_in": "r²SCAN", "starting_structure": "a calculated one from the Alexandria database"}, "ground_state": {"method": "r²SCAN", "program": "dft", "energy_above_hull_meV_per_atom": 24, "magnetic_order": "none"}, "notes_on_the_results": {"notes": ["Without the coupling, neither edge is a threefold level that lies clear of the other bands, so no split-off energy is given."]}, "run_times": {"this_property": ["r²SCAN+SOC single point with band energies (9 atoms, 80 k-points, with a search for the band edges over many further k-points): 15 s on 16 vCPUs (Intel Xeon)."]}}